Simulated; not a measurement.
{"formula": "BaAgIn2Ge", "space_group": "Imm2", "property": "electric field gradients and quadrupole couplings", "method": {"name": "r²SCAN", "program": "dft", "known_error": "In our tests on 74 crystals, 83 quadrupole couplings of various elements lay typically 10% from the measured ones, and within 25% four times in five, though small ones can be far off."}, "notes": ["The gradients are for atoms at rest. Vzz is the tensor's principal value of largest size. A coupling is the size of eQVzz/h, for the isotope's tabulated quadrupole moment Q (Stone, IAEA, INDC(NDS)-0833, 2021). A site's number counts its element's sites in the structure's order.", "Spin–orbit coupling is left out, which can move the gradients at and beside In. In our tests it moved some heavy elements' by next to nothing, and Bi's in Bi₂Se₃ by over half."], "caution": "Some of these results are doubtful; see the notes after them.", "structure": {"cell": {"a": 4.582, "b": 4.824, "c": 11.91}, "sites": [["Ba", "2a", 0, 0, 0], ["Ag", "2b", 0, 0.5, 0.2656], ["In", "2a", 0, 0, 0.6227], ["In", "2b", 0, 0.5, 0.7583], ["Ge", "2a", 0, 0, 0.3924]], "relaxed_in": "r²SCAN", "starting_structure": "a calculated one from the Alexandria database"}, "values": {"sites": {"Ba": {"Vzz_1e21_V_per_m2": 3.06, "asymmetry": 0.03, "isotope": "137Ba", "quadrupole_coupling_size_MHz": 17.5, "highest_NQR_line_MHz": 8.73}, "Ag": {"Vzz_1e21_V_per_m2": -4.73, "asymmetry": 0.99}, "In1": {"Vzz_1e21_V_per_m2": -0.42, "asymmetry": 0.08, "Vzz_axis": "along a", "isotope": "115In", "quadrupole_coupling_size_MHz": 7.9, "highest_NQR_line_MHz": 1.32}, "In2": {"Vzz_1e21_V_per_m2": -7.92, "asymmetry": 0.23, "Vzz_axis": "along c", "isotope": "115In", "quadrupole_coupling_size_MHz": 148, "highest_NQR_line_MHz": 24.5}, "Ge": {"Vzz_1e21_V_per_m2": 4.54, "asymmetry": 0.98, "isotope": "73Ge", "quadrupole_coupling_size_MHz": 21.5, "highest_NQR_line_MHz": 3.29}}}, "ground_state": {"method": "r²SCAN", "program": "dft", "energy_above_hull_meV_per_atom": 38, "magnetic_order": "none"}, "notes_on_the_results": {"notes": ["At In1, a coarser mesh of k-points changes the gradient by 24%.", "By Löwdin's projections, In1's p orbital along the axis of Vzz holds 0.83 electrons, and the two across it 0.71 each on average; In2's p orbital along the axis of Vzz holds 0.72 electrons, and the two across it 0.67 each on average. These counts move charge from anions to cations, so they compare only between sites with like neighbours, and to about 0.03 electron. In our tests an imbalance of under 0.2 electron followed the gradient poorly.", "At Ba, Ag and Ge, a coarser mesh of k-points may change the gradient by up to a quarter, or by 0.04 × 10²¹ V/m² where it is small.", "Where the asymmetry is near 1, Vzz's sign and axis say little.", "The remaining notes are on the crystal's structure and ground state.", "The crystal lies 38 meV per atom above another structure of this formula, one built by analogy with a form of BaAgIn₂Sn, in space group I4mm."]}, "run_times": {"this_property": ["r²SCAN single point with electric field gradients (5 atoms, 3,087 k-points): 14 s on 16 vCPUs (AMD EPYC).", "r²SCAN single point with electric field gradients (5 atoms, 1,600 k-points): 75 s on 4 vCPUs (Intel Xeon).", "r²SCAN single point (5 atoms, 864 k-points): 69 s on 4 vCPUs (Intel Xeon).", "Together these used 13 vCPU-minutes."]}}